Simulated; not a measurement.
{"property": "migration barrier of a dopant or an impurity", "host": "NiSi", "host_structure": "orthorhombic", "guest": "O", "defect": "interstitial O", "definition": "The highest point of the lowest path that was found on which the guest can travel without end in at least one direction, counted from the defect's lowest form (a form is a relaxed local minimum). As for diffusion in equilibrium, the path needn't pass through that form, though a guest that starts there has to get out of it first. The guest may take a host atom's site while that atom stays beside it (within 3.3 Å for the lowest form, unless the path has a lower one, and about 4.7 Å on the way). It leaves out the energy to form the defect, and any trapping at others.", "method": "Plane-wave PAW DFT in our DFT code, on the host's r²SCAN lattice, with the supercell fixed and all atoms free. Forms were relaxed from many starts and joined by climbing-image elastic bands, in r²SCAN at 420 eV, in 96 sites with 2×2×2 k-points. In all it took 34 relaxations and 32 bands in r²SCAN. r²SCAN's barrier is from single points on the deciding structures, at 520 eV with 4×4×4 k-points. It has no spin polarisation. There is no zero-point, thermal, spin–orbit or added dispersion term.", "known_errors": "r²SCAN missed 13 measured barriers of H, C, N and O in elemental metals by 0.18 eV on average (at worst 0.60 too high). No compound was checked. The search can miss a lower form or path. A second one, with other random starts and twice the effort, moved 3 of 97 barriers by over 0.1 eV. VASP, on the same structures, came within 0.02 eV of 18 r²SCAN barriers of closed-shell defects in hosts with a gap, on average, and 0.11 at worst.", "migration_barrier_eV": {"r2SCAN": 0.5}, "r2SCAN_barrier_is_for_travel": "along [0 1 0]", "directions": {"about": "These are r²SCAN's as relaxed, and those by extent count from form A. Directions and planes are in the conventional cell, and stand for their equivalents, which together may span more dimensions than one path does. All but the lowest had a lighter search, and so are upper bounds.", "r2SCAN_barriers_by_extent_of_travel_eV": {"along [0 1 0]": 0.52, "in all three dimensions": 0.94}}, "path": {"about": "Structures and energies here are r²SCAN's as relaxed, before the final single points, and energies count from form A. A letter stands for all of a form's copies by symmetry, and a hop may be taken either way. Up to five of the lowest forms are listed, with those on the path. Other atoms than those named may lie well off their sites.", "forms": {"A": {"r2SCAN_energy_eV": 0.0, "is": "O between the sites. Nearest to the guest are 1 Si at 1.64 Å and 3 Ni at 1.94 to 2.02 Å."}, "B": {"r2SCAN_energy_eV": 0.15, "is": "O between the sites. Nearest to the guest are 2 Si at 1.66 to 1.70 Å and 1 Ni at 1.85 Å."}, "C": {"r2SCAN_energy_eV": 0.24, "is": "O between the sites. Nearest to the guest are 3 Si at 1.75 to 1.82 Å and 1 Ni at 2.07 Å."}, "D": {"r2SCAN_energy_eV": 0.73, "is": "O between the sites. Nearest to the guest are 2 Si at 1.73 to 1.76 Å and 2 Ni at 1.90 to 1.91 Å."}, "E": {"r2SCAN_energy_eV": 0.8, "is": "O between the sites, with a displaced Ni atom 3.0 Å from it. Nearest to the guest are 2 Si at 1.70 to 1.72 Å and 1 Ni at 1.97 Å."}}, "hops": [{"hop": 1, "between": ["B", "C"], "largest_moves": "Ni by 0.7 Å and O by 0.7 Å", "r2SCAN_energies_along_it_eV": [0.15, 0.21, 0.31, 0.28, 0.24]}, {"hop": 2, "between": ["B", "B"], "largest_moves": "O by 0.9 Å", "r2SCAN_energies_along_it_eV": [0.15, 0.29, 0.52, 0.36, 0.2, 0.15], "is_the_highest": true}], "a_sequence_of_hops_that_repeats": [1, 1, 2], "at_the_highest_saddle": "Nearest to the guest are 2 Si at 1.65 Å.", "r2SCAN_top_of_the_lowest_path_found_that_passes_through_A_as_relaxed_eV": 1.06}, "r2SCAN_as_relaxed_by_sites_in_the_supercell_eV": {"96": 0.52}, "structures": {"about": "The cells are the host's r²SCAN ones. The atoms are those within 4.5 Å of the guest, in Å from it, as r²SCAN relaxed them. The saddle needn't lie beside the lowest form.", "space_group": "Pnma (62)", "conventional_cell_ang": [[5.101, 0.0, 0.0], [0.0, 3.352, 0.0], [0.0, 0.0, 5.566]], "supercell_ang": [[0.0, 0.0, -11.131], [0.0, -10.057, -5.566], [-10.202, 0.0, -5.566]], "lowest_form": ["O 0.00 0.00 0.00", "Si -1.64 -0.01 -0.01", "Ni 0.51 -0.01 -1.87", "Ni 0.44 1.85 0.65", "Ni 0.44 -1.86 0.65", "Si 1.34 0.00 1.83", "Si 2.06 1.73 -1.03", "Si 2.06 -1.74 -1.04", "Ni -2.10 -0.01 -2.27", "Ni -2.23 1.75 1.23", "Ni -2.23 -1.76 1.23", "Si -0.53 1.71 2.76", "Si -0.53 -1.72 2.76", "Si -0.52 1.70 -2.90", "Si -0.51 -1.71 -2.90", "Ni 2.91 1.65 1.18", "Ni 2.91 -1.66 1.18", "Si -1.23 3.35 -0.07", "Si -1.23 -3.36 -0.07", "Si -3.07 1.73 -1.02", "Si -3.07 -1.73 -1.02", "Ni 0.45 3.33 -1.59", "Ni 0.45 -3.34 -1.60", "Ni 2.99 0.00 -2.27", "Si 3.85 -0.01 -0.09", "Ni -2.10 -0.01 3.28", "Ni 0.44 0.00 3.98", "Si 1.34 3.43 1.84", "Si 1.34 -3.43 1.84", "Si 1.34 0.00 -3.91", "Si -3.80 0.00 1.80", "Ni 3.02 0.00 3.32"], "highest_saddle": ["O 0.00 0.00 0.00", "Si 1.19 -0.87 -0.74", "Si -1.19 0.88 0.74", "Ni 0.02 -0.97 1.87", "Ni -0.02 0.97 -1.87", "Si 0.94 2.57 -0.50", "Si -0.94 -2.57 0.50", "Ni -2.58 -0.88 1.09", "Ni 2.58 0.88 -1.09", "Ni 2.64 -0.85 1.04", "Ni -2.64 0.85 -1.04", "Si 1.64 0.81 2.34", "Si -1.64 -0.81 -2.34", "Ni -0.02 -2.53 -1.73", "Ni 0.02 2.53 1.73", "Ni -2.57 -2.49 -1.05", "Ni 2.57 2.49 1.05", "Si -1.67 -0.85 3.28", "Si 1.67 0.85 -3.28", "Si 1.65 -2.52 2.31", "Si -1.65 2.52 -2.31", "Ni 2.55 -2.61 -1.05", "Ni -2.55 2.61 1.05", "Ni -0.05 0.83 3.83", "Ni 0.05 -0.83 -3.83", "Si -3.48 0.86 2.32", "Si 3.48 -0.86 -2.32", "Si 0.90 -4.20 -0.45", "Si -0.90 4.20 0.45", "Si -4.21 -0.84 -0.47", "Si 4.21 0.84 0.47", "Si -1.64 2.53 3.27", "Si 1.64 -2.53 -3.27"]}, "warnings_in_any_run_including_those_set_aside": {"cutoff_below_recommended": "The cutoff of 420 eV is below the recommended 500 eV.", "neb_end_point": "The last end point is roughly 0.002 eV above its minimum, with a residual force of 0.0478 eV/Å, so the barrier from this end point is underestimated."}, "run_times": ["a stretch of the search, which is many r²SCAN relaxations and elastic bands, in our DFT code, 4 runs (97 atoms): 292 to 6,203 s each on 16 vCPUs (AMD EPYC).", "r²SCAN single point, at the higher cutoff and on the finer mesh, in our DFT code, 5 runs (97 atoms): 160 to 195 s each on 16 vCPUs (AMD EPYC)."]}